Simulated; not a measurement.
{"formula": "Rb3ScO3", "space_group": "C2/m", "property": "phonon spectrum", "method": {"name": "harmonic phonons by finite displacements in r²SCAN", "program": "Our DFT code for the forces and phonopy 4.13 for the interpolation, with our own scripts for the force constants and sums", "known_error": "In our tests of r²SCAN, 11 of 136 crystals with a measured structure had an imaginary mode, and in 7 crystals whose lowest mode was at 20i to 73i cm⁻¹, VASP's lay within 9 cm⁻¹ of it."}, "notes": ["The force constants are from frozen waves at 6 distinct wavevectors, on a superlattice that is at least 13 Å across.", "The LO–TO splitting is from Born charges and ε∞ found by perturbation theory in our DFT code with r²SCAN.", "The optical frequencies at Γ are without the shift of the longitudinal modes.", "The zone's boundary is listed only where a wave doubles the cell.", "The dispersion's lines are in the reciprocal axes of the conventional cell, and run from Γ up to the wave that doubles the primitive cell. A point with * is interpolated, which is least sure for the lowest branches, and can make a real mode imaginary. At ζ = 0 the longitudinal modes have their shift for that direction.", "A negative frequency is an imaginary one.", "Wavevectors q are in the reciprocal axes of the conventional cell. After ≡ comes the shortest equivalent one.", "The remaining notes are on the crystal's structure and ground state.", "The gap in r²SCAN is typically 20 to 30% too narrow, by our tests."], "caution": "Some of these results are doubtful; see the notes after them.", "structure": {"cell": {"a": 7.516, "b": 11.826, "c": 6.997, "beta": 101.23}, "sites": [["Rb", "4g", 0, 0.1988, 0], ["Rb", "4h", 0, 0.262, 0.5], ["Rb", "4i", 0.3649, 0, 0.1449], ["Sc", "4i", 0.1703, 0, 0.6474], ["O", "4i", 0.0989, 0, 0.3497], ["O", "8j", 0.2054, 0.3651, 0.2336]], "relaxed_in": "r²SCAN", "starting_structure": "a calculated one from the Open Quantum Materials Database"}, "values": {"has_imaginary_modes": true, "most_imaginary_frequency_cm-1": -27, "most_imaginary_at": "q = (1, 0, 0) ≡ (0, 1, 0)", "highest_frequency_cm-1": 657, "optical_frequencies_at_gamma_cm-1": [34, 46, 48, 57, 66, 66, 70, 77, 81, 82, 83, 84, 101, 104, 109, 117, 128, 129, 131, 146, 151, 163, 191, 214, 216, 232, 241, 246, 287, 313, 355, 414, 499, 524, 538, 565, 576, 592, 637], "highest_longitudinal_frequency_at_gamma_cm-1": 657, "frequencies_at_zone_boundary_cm-1": {"q = (1, 0, 0) ≡ (0, 1, 0)": [-27, 36, 37, 50, 55, 58, 61, 66, 68, 75, 76, 76, 79, 87, 97, 100, 102, 108, 111, 128, 131, 132, 152, 153, 165, 207, 209, 217, 234, 249, 250, 281, 299, 363, 414, 498, 528, 542, 563, 591, 642, 650], "q = (1, 0, 1/2) ≡ (0, 1, 1/2)": [27, 38, 56, 63, 64, 66, 73, 75, 76, 78, 81, 82, 85, 86, 94, 98, 99, 100, 108, 113, 120, 132, 139, 139, 159, 200, 215, 217, 219, 240, 282, 286, 298, 340, 412, 518, 535, 543, 593, 597, 601, 638], "q = (0, 0, 1/2)": [35, 38, 38, 40, 51, 53, 65, 66, 70, 74, 76, 77, 88, 88, 94, 97, 98, 109, 110, 111, 139, 139, 142, 153, 165, 189, 216, 226, 230, 240, 279, 293, 306, 343, 412, 523, 541, 560, 570, 571, 615, 635], "q = (1/2, 1/2, 1/2)": [38, 41, 43, 48, 61, 63, 67, 69, 78, 79, 80, 80, 83, 84, 89, 92, 93, 107, 113, 115, 129, 136, 146, 154, 161, 173, 212, 237, 248, 251, 251, 263, 304, 342, 412, 515, 540, 561, 572, 593, 598, 644], "q = (1/2, 1/2, 0)": [39, 40, 44, 48, 55, 58, 68, 68, 77, 78, 79, 80, 86, 88, 90, 93, 108, 109, 112, 114, 130, 136, 144, 154, 163, 185, 210, 224, 229, 246, 278, 280, 300, 338, 414, 500, 545, 559, 592, 595, 602, 642]}, "dispersion_cm-1": {"(ζ, 0, 0)": {"ζ = 0": [0, 0, 0, 34, 46, 48, 57, 66, 66, 70, 77, 81, 82, 84, 88, 101, 104, 109, 117, 129, 131, 132, 151, 163, 181, 191, 213, 216, 234, 241, 260, 287, 313, 355, 414, 504, 538, 565, 576, 585, 622, 637], "ζ = 1/2*": [35, 42, 43, 49, 53, 61, 69, 70, 71, 72, 80, 82, 87, 87, 93, 99, 104, 110, 112, 114, 131, 139, 142, 152, 157, 181, 220, 225, 230, 241, 278, 282, 298, 338, 414, 500, 545, 570, 579, 600, 601, 642], "ζ = 1": [-27, 36, 37, 50, 55, 58, 61, 66, 68, 75, 76, 76, 79, 87, 97, 100, 102, 108, 111, 128, 131, 132, 152, 153, 165, 207, 209, 217, 234, 249, 250, 281, 299, 363, 414, 498, 528, 542, 563, 591, 642, 650]}, "(0, ζ, 0)": {"ζ = 0": [0, 0, 0, 34, 46, 48, 57, 66, 70, 74, 77, 81, 82, 83, 91, 101, 109, 117, 118, 128, 129, 131, 146, 151, 191, 197, 213, 216, 232, 241, 246, 287, 315, 355, 414, 499, 524, 538, 565, 592, 637, 657], "ζ = 1/2*": [6, 28, 33, 40, 47, 54, 60, 65, 72, 76, 76, 79, 79, 85, 90, 96, 105, 113, 116, 128, 129, 132, 149, 151, 179, 200, 212, 216, 234, 248, 255, 271, 312, 359, 414, 499, 526, 540, 564, 592, 639, 653], "ζ = 1": [-27, 36, 37, 50, 55, 58, 61, 66, 68, 75, 76, 76, 79, 87, 97, 100, 102, 108, 111, 128, 131, 132, 152, 153, 165, 207, 209, 217, 234, 249, 250, 281, 299, 363, 414, 498, 528, 542, 563, 591, 642, 650]}, "(0, 0, ζ)": {"ζ = 0": [0, 0, 0, 34, 46, 48, 57, 66, 69, 70, 77, 81, 82, 83, 84, 101, 104, 110, 117, 129, 131, 141, 151, 163, 173, 191, 213, 216, 239, 241, 261, 287, 313, 355, 414, 523, 538, 561, 565, 576, 614, 637], "ζ = 1/4*": [18, 28, 35, 41, 48, 50, 58, 60, 66, 73, 77, 81, 86, 89, 93, 94, 99, 106, 116, 125, 133, 134, 153, 158, 167, 190, 215, 226, 231, 236, 268, 299, 305, 349, 413, 523, 539, 561, 567, 574, 614, 636], "ζ = 1/2": [35, 38, 38, 40, 51, 53, 65, 66, 70, 74, 76, 77, 88, 88, 94, 97, 98, 109, 110, 111, 139, 139, 142, 153, 165, 189, 216, 226, 230, 240, 279, 293, 306, 343, 412, 523, 541, 560, 570, 571, 615, 635]}}, "density_of_states": {"bin_width_cm-1": 40, "percent_of_modes": [5, 21, 20, 11, 4, 7, 6, 3, 2, 0, 2, 0, 2, 5, 6, 2, 2], "percent_imaginary": 0.1}, "mean_frequency_cm-1": null, "zero_point_energy_meV_per_atom": null, "vibrational_entropy_J_per_K_mol_atoms": null, "isochoric_heat_capacity_J_per_K_mol_atoms": null}, "ground_state": {"method": "r²SCAN", "program": "our DFT code", "energy_above_hull_meV_per_atom": 5, "magnetic_order": "none"}, "notes_on_the_results": {"notes": ["There are imaginary modes at 1 of the 6 wavevectors that were calculated. The lowest calculated mode is 27i cm⁻¹ at the zone-boundary point q = (1, 0, 0) ≡ (0, 1, 0). It has 66% of its kinetic energy on Rb and 33% on O. O moves furthest. So the crystal would distort at 0 K, unless zero-point motion prevents it. Heat can make such a structure stable, which harmonic phonons can't show.", "The sums over the modes don't count as values, since they need every mode to be real. With every imaginary mode taken as a real one of the same size, the sums over the zone give a mean frequency of 214 cm⁻¹, a zero-point energy of 39.7 meV per atom, and at 298 K an entropy of 34.9 and a heat capacity of 22.0 J/(K·mol of atoms). The lowest gap in the spectrum runs from 315 to 338 cm⁻¹.", "The remaining notes are on the crystal's structure and ground state.", "The crystal lies 5 meV per atom above another structure of this formula, one built by analogy in space group P2_1/c."]}, "run_times": {"this_property": ["Our DFT code, r²SCAN single point, 27 runs (14 atoms, 4×4×4 k-mesh): 24 to 51 s each on 4 vCPUs (Intel Xeon), summing to 17 min.", "Our DFT code, r²SCAN single point, 79 runs (28 atoms, 32 k-points): 13 to 39 s each on 16 vCPUs (Intel Xeon), summing to 31 min.", "Our DFT code, r²SCAN DFPT permittivity and Born charges with their ground state (14 atoms, 30 k-points, further k-points of its own for the field's response): 19 s on 16 vCPUs (Intel Xeon).", "phonopy, phonon spectrum and thermal properties from given force constants (14 atoms): 4 s on 4 vCPUs (AMD EPYC).", "phonopy, phonon density of states from given force constants (14 atoms): 3 s on 4 vCPUs (AMD EPYC).", "phonopy, phonon dispersion from given force constants (14 atoms): 2 s on 4 vCPUs (AMD EPYC).", "Together these used 9.5 vCPU-hours."]}}